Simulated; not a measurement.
{"material": "amorphous SiO₂/largely crystalline HfO₂ with an oxide layer of 75% Ti and 25% V", "family": "dipole layers between amorphous silica and largely crystalline hafnia", "design": {"dopant": "V", "codopant": "Ti", "share": 75}, "added_cations_1e14_per_cm2": {"Ti": 5.44, "V": 1.81}, "method": "Learned potentials made this structure. NEP89 quenched the two films, and PET-MAD relaxed them, and then, with every mass set to 25 u, melted the middle of the stack at 5000 K, held it at 3200 K for 4.5 ps, cooled it to 1400 K in 9 ps and then to 100 K, and relaxed it. r²SCAN at 500 eV (PAW, Γ point, dipole correction) then relaxed it for up to 12 steps, towards 0.12 eV/Å. Atoms tagged 0 stayed where the potentials put them, and those tagged 2 moved as one body. The undoped stacks' and crystalline oxides' values were calculated beforehand in the DFT code, with the same PAW files. A threshold shift is the vacuum step of a blank, which is the same stack with a layer of HfO₂, less this stack's.", "check_against_measurements": "This method missed its check: for six elements, differences between mean shifts were 0.32 V off, where 0.25 was allowed and predicting no change gives 0.44. That supports a large change's direction, and not its size. The other quantities are unchecked. Measured with Ti alone, in other stacks: about +0.25 V for 1 nm of its oxide (Maeng et al., Applied Physics Letters 96, 082905, 2010). No measured shift was compared for V.", "limits": "There is no silicon channel, gate metal or fixed charge, and the layer was put at the interface by hand. The potentials have no explicit long-range electrostatics. PET-MAD's energies favour large dipoles more than r²SCAN's do, so it probably exaggerates differences between layers. The slab's free faces can set its gap. The melt's height is fixed by an assumed volume for each oxide, which the added thickness mostly repeats.", "note": "This is one small glass. Its step scatters from glass to glass by 0.6 to 1.2 V, depending on the layer, so only the mean of many is a prediction. A state's shares are as the DFT code divides it among the atoms, and another division would give other shares.", "zero_of_the_shifts": "The blank only adds HfO₂ to HfO₂, which should shift nothing, yet its vacuum step lies 0.26 ± 0.05 V from that of the stack with no layer, for an unknown cause. So the zero of these shifts is unsure by about that much, and those from the blank were mostly more negative than the measured ones. This layer's mean shift is negative from the blank and positive from the stack with no layer, so the calculation doesn't show which way it moves a threshold.", "threshold_shift_of_all_cells_V": {"mean": -0.18, "standard_error": 0.066, "cells": 126, "mean_from_the_stack_with_no_layer": 0.095}, "r2SCAN": {"vacuum_step_hafnia_less_silica_eV": -2.001, "slab_gap_eV": 2.21, "highest_filled_state_shares": {"O": 0.94, "Si": 0.05, "Hf": 0.0, "Ti": 0.02, "V": 0.0}, "lowest_empty_state_shares": {"O": 0.27, "Si": 0.01, "Hf": 0.01, "Ti": 0.04, "V": 0.66}, "threshold_shift_V": 0.947, "largest_force_left_eV_per_angstrom": 0.068, "dopants": {"Ti": {"effective_coordination_number": 4.01, "oxygen_bond_angstrom": 1.844, "share_of_its_oxygens_on_Si": 0.21, "share_of_its_oxygens_on_Hf": 0.42}, "V": {"effective_coordination_number": 3.93, "oxygen_bond_angstrom": 1.714, "share_of_its_oxygens_on_Si": 0.5, "share_of_its_oxygens_on_Hf": 0.38}}, "Si_O_Si_bridges": 45, "oxygens_on_one_Si": 7, "O_O_bonds": 0}, "structure_from_the_learned_potentials": {"cell_angstrom": [10.5, 10.5, 29.0], "elements": "O Si O O O Si Si Si Si O O Si O O Si O O Si O O O Si O O O O O Si Si Si O O O O O Si O Si O Si O O O Si Si O O O Si Si O O Si O Si O O O O O O Si O O Si O O O O O O Si Hf O O Hf O Hf O Hf O O Hf O Hf O O O O O Hf Hf Hf O O Hf O O O Hf O Hf O Hf O O O O Hf Hf Hf Hf O Hf O O O Hf O O O O O Hf O Hf O O O O Hf O O O O Hf O O O O O Hf O O O O O Ti O O O V O O O V O Ti O Ti O O O O O O Ti Ti Ti", "tags": "0001011010000111101011011110001101000101110000011001111010000110010101112222112111222211111122212211222211112211122221122121221111122111212222111111111111111111111111111", "positions_angstrom": [[9.705, 2.914, 5.162], [5.353, 4.503, 6.573], [2.316, 9.972, 5.687], [5.9, 3.676, 10.479], [0.91, 6.389, 7.503], [1.209, 7.997, 13.55], [5.003, 3.872, 11.833], [0.956, 6.766, 5.904], [2.676, 8.389, 10.73], [6.154, 0.969, 7.769], [7.594, 1.298, 5.6], [10.492, 2.656, 8.313], [0.578, 3.699, 7.217], [7.355, 8.433, 10.2], [7.658, 4.273, 13.211], [1.829, 7.217, 9.983], [2.426, 9.684, 9.772], [9.18, 1.547, 5.939], [5.535, 9.77, 9.466], [6.654, 5.392, 6.194], [1.741, 2.722, 11.198], [4.332, 1.06, 11.536], [1.204, 1.643, 8.691], [2.837, 0.587, 12.023], [0.31, 9.245, 14.152], [6.074, 4.53, 12.875], [0.648, 4.998, 11.388], [7.882, 5.614, 7.199], [3.874, 9.891, 6.224], [2.011, 6.292, 8.689], [1.826, 8.414, 12.142], [6.413, 6.153, 9.895], [5.508, 2.968, 6.056], [4.258, 8.19, 10.96], [10.183, 0.298, 5.589], [0.75, 9.684, 6.152], [4.953, 0.424, 5.521], [7.754, 7.044, 9.542], [9.308, 1.839, 7.538], [2.054, 4.287, 10.889], [0.475, 0.371, 10.629], [3.538, 4.608, 11.584], [0.666, 5.363, 5.08], [6.073, 1.426, 6.203], [3.725, 6.947, 6.386], [9.153, 5.271, 6.355], [5.13, 4.514, 8.194], [2.169, 4.775, 9.324], [9.664, 4.742, 10.712], [10.303, 4.247, 5.896], [4.221, 5.457, 5.929], [9.923, 3.53, 9.6], [1.205, 0.053, 9.145], [9.539, 0.695, 15.752], [6.285, 4.671, 9.29], [3.804, 10.355, 7.788], [8.612, 4.23, 11.876], [2.442, 7.147, 5.45], [4.506, 8.368, 6.149], [0.769, 9.697, 7.786], [0.193, 8.203, 5.687], [5.793, 8.952, 10.851], [5.523, 10.47, 11.824], [7.91, 7.113, 7.85], [4.909, 0.551, 8.738], [4.856, 7.133, 15.893], [7.689, 4.542, 8.42], [4.299, 1.474, 9.926], [3.37, 6.848, 7.982], [4.684, 2.389, 12.379], [9.065, 6.165, 10.122], [1.354, 1.233, 11.725], [0.939, 6.627, 23.481], [0.931, 2.624, 21.913], [0.939, 5.15, 22.097], [4.437, 1.373, 23.493], [9.585, 1.301, 19.586], [2.585, 10.382, 18.51], [2.689, 5.476, 23.913], [0.888, 2.593, 19.71], [6.254, 6.584, 20.122], [0.74, 9.322, 18.269], [6.187, 4.036, 22.387], [6.189, 0.224, 23.92], [0.936, 1.37, 23.493], [7.935, 10.403, 22.099], [6.221, 1.39, 19.895], [2.661, 3.804, 20.146], [2.508, 9.094, 20.22], [3.088, 9.512, 16.559], [6.17, 5.234, 18.683], [4.4, 2.391, 19.829], [7.938, 6.626, 23.484], [4.434, 7.873, 21.906], [0.937, 10.405, 22.092], [9.695, 5.239, 17.718], [2.686, 2.666, 23.867], [7.932, 2.626, 21.908], [7.776, 1.485, 17.676], [9.733, 0.265, 17.862], [6.19, 7.916, 23.861], [7.936, 1.374, 23.491], [4.438, 10.401, 22.104], [2.687, 4.034, 22.391], [9.737, 6.643, 19.143], [8.133, 9.42, 18.326], [2.686, 1.294, 19.983], [2.503, 6.575, 19.898], [6.187, 9.288, 22.389], [9.686, 9.29, 22.378], [6.26, 10.352, 18.603], [2.76, 5.093, 18.372], [1.989, 6.754, 17.306], [4.438, 6.62, 23.488], [2.681, 7.919, 23.858], [9.68, 2.67, 23.869], [7.933, 7.876, 21.898], [0.863, 7.866, 19.741], [7.294, 8.362, 14.832], [9.688, 5.481, 23.911], [4.436, 5.15, 22.098], [5.986, 3.285, 16.209], [9.688, 7.921, 23.848], [4.326, 7.658, 19.858], [4.434, 2.622, 21.908], [2.686, 9.287, 22.384], [3.742, 1.615, 15.35], [0.804, 4.234, 18.338], [9.67, 8.872, 20.365], [6.384, 9.109, 20.233], [7.988, 7.857, 19.71], [9.688, 0.226, 23.909], [6.188, 5.474, 23.912], [10.11, 4.556, 15.69], [4.421, 9.326, 18.788], [7.991, 2.632, 19.688], [2.683, 0.224, 23.912], [5.876, 9.524, 16.772], [7.937, 5.153, 22.096], [0.94, 7.875, 21.895], [6.184, 2.667, 23.862], [9.685, 4.038, 22.392], [6.288, 3.868, 20.245], [7.211, 6.843, 17.759], [2.39, 7.629, 14.57], [7.913, 3.007, 14.209], [4.339, 1.267, 17.912], [4.205, 2.869, 16.588], [8.035, 4.225, 18.234], [4.471, 6.327, 18.326], [8.133, 5.589, 14.102], [9.65, 5.952, 14.876], [1.057, 1.344, 18.016], [0.193, 6.712, 13.67], [4.563, 3.831, 18.419], [9.882, 0.209, 14.094], [9.44, 6.844, 16.276], [7.301, 2.127, 15.747], [4.729, 9.533, 14.222], [6.528, 9.521, 13.589], [2.994, 4.15, 16.538], [8.428, 10.41, 13.371], [6.38, 8.323, 12.344], [9.669, 3.707, 20.296], [0.419, 1.244, 13.085], [6.37, 0.807, 15.082], [6.453, 7.848, 16.306], [4.544, 0.015, 15.642], [3.107, 7.663, 16.186]]}, "structure_after_r2SCAN": {"cell_angstrom": [10.5, 10.5, 29.0], "elements": "O Si O O O Si Si Si Si O O Si O O Si O O Si O O O Si O O O O O Si Si Si O O O O O Si O Si O Si O O O Si Si O O O Si Si O O Si O Si O O O O O O Si O O Si O O O O O O Si Hf O O Hf O Hf O Hf O O Hf O Hf O O O O O Hf Hf Hf O O Hf O O O Hf O Hf O Hf O O O O Hf Hf Hf Hf O Hf O O O Hf O O O O O Hf O Hf O O O O Hf O O O O Hf O O O O O Hf O O O O O Ti O O O V O O O V O Ti O Ti O O O O O O Ti Ti Ti", "tags": "0001011010000111101011011110001101000101110000011001111010000110010101112222112111222211111122212211222211112211122221122121221111122111212222111111111111111111111111111", "positions_angstrom": [[9.705, 2.914, 5.162], [5.353, 4.503, 6.573], [2.316, 9.972, 5.687], [5.91, 3.689, 10.479], [0.91, 6.389, 7.503], [1.198, 8.147, 13.491], [5.015, 3.933, 11.821], [0.956, 6.766, 5.904], [2.694, 8.418, 10.703], [6.154, 0.969, 7.769], [7.594, 1.298, 5.6], [10.492, 2.656, 8.313], [0.578, 3.699, 7.217], [7.348, 8.432, 10.218], [7.684, 4.476, 13.13], [1.866, 7.219, 9.984], [2.449, 9.705, 9.745], [9.18, 1.547, 5.939], [5.537, 9.769, 9.454], [6.654, 5.392, 6.194], [1.78, 2.753, 11.15], [4.345, 1.136, 11.507], [1.204, 1.643, 8.691], [2.867, 0.634, 12.006], [0.178, 9.341, 14.002], [6.081, 4.639, 12.841], [0.661, 5.024, 11.369], [7.882, 5.614, 7.199], [3.874, 9.891, 6.224], [2.011, 6.292, 8.689], [1.787, 8.509, 12.066], [6.433, 6.155, 9.895], [5.508, 2.968, 6.056], [4.274, 8.23, 10.983], [10.183, 0.298, 5.589], [0.75, 9.684, 6.152], [4.953, 0.424, 5.521], [7.764, 7.058, 9.53], [9.308, 1.839, 7.538], [2.07, 4.322, 10.874], [0.501, 0.38, 10.63], [3.548, 4.654, 11.567], [0.666, 5.363, 5.08], [6.073, 1.426, 6.203], [3.725, 6.947, 6.386], [9.153, 5.271, 6.355], [5.13, 4.514, 8.194], [2.173, 4.779, 9.306], [9.689, 4.792, 10.659], [10.303, 4.247, 5.896], [4.221, 5.457, 5.929], [9.935, 3.548, 9.589], [1.212, 0.056, 9.132], [9.632, 0.888, 15.656], [6.289, 4.676, 9.283], [3.804, 10.355, 7.788], [8.593, 4.332, 11.791], [2.442, 7.147, 5.45], [4.506, 8.368, 6.149], [0.769, 9.697, 7.786], [0.193, 8.203, 5.687], [5.807, 8.982, 10.85], [5.559, 10.567, 11.762], [7.91, 7.113, 7.85], [4.909, 0.551, 8.738], [4.928, 7.509, 15.774], [7.689, 4.542, 8.42], [4.302, 1.507, 9.899], [3.37, 6.848, 7.982], [4.703, 2.449, 12.372], [9.111, 6.222, 10.073], [1.39, 1.277, 11.683], [0.975, 7.192, 23.35], [0.966, 3.19, 21.781], [0.974, 5.715, 21.966], [4.473, 1.938, 23.362], [9.613, 1.858, 19.452], [2.621, 10.902, 18.381], [2.724, 6.041, 23.782], [0.928, 3.106, 19.576], [6.266, 7.131, 20.039], [0.79, 9.81, 18.127], [6.222, 4.601, 22.256], [6.224, 0.789, 23.788], [0.971, 1.934, 23.361], [7.97, 10.968, 21.967], [6.262, 1.932, 19.762], [2.733, 4.35, 20.021], [2.521, 9.638, 20.09], [3.14, 9.967, 16.484], [6.19, 5.776, 18.604], [4.44, 2.937, 19.694], [7.973, 7.19, 23.352], [4.469, 8.438, 21.774], [0.973, 10.97, 21.96], [9.704, 5.673, 17.708], [2.721, 3.231, 23.736], [7.968, 3.191, 21.776], [7.804, 1.951, 17.526], [9.787, 0.72, 17.76], [6.225, 8.481, 23.729], [7.972, 1.939, 23.36], [4.474, 10.966, 21.973], [2.723, 4.599, 22.26], [9.773, 7.162, 19.05], [8.171, 9.922, 18.2], [2.723, 1.844, 19.848], [2.535, 7.114, 19.77], [6.222, 9.853, 22.257], [9.722, 9.855, 22.246], [6.31, 10.879, 18.477], [2.816, 5.598, 18.234], [2.051, 7.239, 17.182], [4.473, 7.186, 23.357], [2.716, 8.484, 23.727], [9.715, 3.235, 23.738], [7.968, 8.441, 21.767], [0.89, 8.387, 19.625], [7.378, 8.749, 14.796], [9.724, 6.046, 23.78], [4.472, 5.714, 21.966], [5.99, 3.71, 16.022], [9.723, 8.486, 23.717], [4.339, 8.199, 19.744], [4.469, 3.187, 21.777], [2.721, 9.852, 22.252], [3.747, 2.038, 15.237], [0.878, 4.733, 18.239], [9.709, 9.437, 20.223], [6.455, 9.667, 20.109], [8.03, 8.39, 19.595], [9.724, 0.791, 23.778], [6.223, 6.039, 23.78], [10.036, 4.788, 15.727], [4.463, 9.907, 18.744], [8.016, 3.154, 19.581], [2.718, 0.789, 23.781], [5.876, 9.948, 16.706], [7.972, 5.718, 21.964], [0.975, 8.44, 21.763], [6.22, 3.232, 23.731], [9.721, 4.603, 22.261], [6.299, 4.409, 20.143], [7.274, 7.346, 17.702], [2.429, 8.009, 14.502], [8.023, 3.253, 14.145], [4.377, 1.794, 17.789], [4.215, 3.325, 16.439], [7.998, 4.705, 18.126], [4.508, 6.881, 18.21], [8.165, 5.829, 13.962], [9.653, 6.146, 14.828], [1.084, 1.842, 17.902], [0.328, 6.769, 13.671], [4.629, 4.362, 18.265], [9.87, 0.376, 14.005], [9.456, 7.133, 16.176], [7.285, 2.516, 15.666], [4.753, 9.86, 14.163], [6.547, 9.785, 13.491], [3.0, 4.607, 16.427], [8.406, 10.712, 13.254], [6.401, 8.458, 12.383], [9.694, 4.286, 20.133], [0.47, 1.366, 13.052], [6.375, 1.174, 14.989], [6.477, 8.283, 16.242], [4.584, 0.439, 15.515], [3.195, 8.116, 16.085]]}, "run_times": ["melt and quench of 2 cells with the learned potential PET-MAD, 64 runs (169 atoms): 1,965 to 6,290 s each on 4 vCPUs (AMD EPYC, Intel Xeon).", "r²SCAN relaxation, 128 runs (169 atoms): 113 to 1,026 s each on 16 vCPUs (AMD EPYC, Intel Xeon).", "HSE06 single point, 4 runs (169 atoms): 698 to 1,092 s each on 16 vCPUs (AMD EPYC, Intel Xeon)."]}